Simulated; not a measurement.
{"material": "amorphous Si₇₃Al₁₇Ge₁₀ oxide", "nominal_atomic_percent": {"Al": 5.83, "Ge": 3.43, "O": 65.69, "Si": 25.04}, "how_its_cells_were_made": "The learned potential PET-MAD-S 1.6 cooled 6 melts of about 100 atoms (starting temperature 4200 to 4500 K) at 93 to 99 K/ps, with its pressure corrected to DFT's, to 45% of their starting temperature, and then to 300 K in a few ps. VASP, in r²SCAN+rVV10 without spin, then relaxed each glass's atoms and volume at 0 K. Springs kept the hot anions from pairing. So fast a quench leaves more disorder than a real glass has, and the composition may really crystallise or unmix.", "cell": "Number 5 of 6. One cell's values scatter about the glass's.", "atoms_in_the_cell": {"Al": 6, "Ge": 4, "O": 67, "Si": 25}, "structure": {"method": "A learned potential's quench, last relaxed in r²SCAN+rVV10 by our DFT code.", "cubic_cell_side_angstrom": 11.299, "positions_angstrom": {"Al": [[9.84, 10.61, 2.33], [10.0, 4.4, 8.11], [10.37, 5.49, 11.09], [6.99, 7.57, 10.23], [9.61, 8.21, 9.84], [1.39, 3.5, 2.44]], "Ge": [[3.63, 0.25, 8.93], [2.74, 2.64, 9.02], [7.63, 0.63, 9.48], [2.8, 9.9, 4.12]], "O": [[8.24, 7.22, 8.98], [10.75, 8.05, 6.33], [6.99, 6.56, 0.33], [6.08, 9.43, 6.33], [7.07, 4.03, 11.09], [3.63, 2.7, 5.47], [1.17, 9.29, 4.11], [10.7, 9.19, 2.15], [5.35, 6.93, 5.51], [2.7, 3.19, 10.68], [10.55, 2.26, 5.22], [9.75, 4.89, 1.3], [3.89, 6.84, 2.45], [9.5, 5.0, 3.99], [3.55, 8.28, 0.25], [4.12, 10.7, 7.49], [9.14, 2.45, 0.14], [6.86, 11.18, 3.92], [10.24, 0.47, 1.17], [6.38, 6.1, 7.74], [3.44, 9.54, 2.53], [8.1, 8.96, 10.78], [10.98, 7.13, 3.7], [2.0, 1.0, 8.96], [10.24, 7.15, 10.97], [8.72, 9.09, 4.47], [0.64, 4.89, 10.88], [4.36, 1.89, 8.86], [7.4, 4.67, 2.34], [6.49, 11.0, 8.54], [1.48, 1.73, 6.19], [8.97, 9.9, 6.88], [2.57, 4.69, 1.38], [7.65, 2.36, 9.27], [9.4, 2.69, 2.74], [4.1, 4.42, 3.53], [7.4, 0.19, 11.17], [5.5, 8.3, 9.75], [10.91, 0.28, 7.14], [9.68, 0.25, 3.76], [3.79, 8.92, 5.15], [5.1, 4.91, 1.13], [8.27, 7.34, 6.34], [1.66, 6.71, 7.58], [2.13, 4.0, 8.09], [1.96, 2.27, 3.49], [5.81, 9.56, 0.68], [3.95, 5.68, 7.41], [3.98, 10.53, 10.29], [9.42, 4.41, 9.85], [5.7, 2.33, 4.02], [6.02, 0.8, 6.2], [9.22, 0.2, 9.05], [0.77, 4.76, 3.37], [0.34, 2.73, 1.31], [10.52, 9.32, 8.88], [8.04, 9.94, 2.05], [6.19, 8.7, 3.81], [10.63, 6.05, 8.2], [8.03, 1.98, 4.95], [5.58, 4.4, 5.75], [1.56, 7.76, 1.94], [2.89, 5.72, 9.9], [8.53, 4.85, 7.32], [0.09, 5.58, 5.77], [10.8, 2.92, 7.72], [3.03, 0.22, 4.65]], "Si": [[9.22, 8.58, 5.97], [7.34, 10.0, 0.5], [9.44, 1.74, 4.22], [9.99, 10.56, 7.99], [11.23, 1.81, 6.65], [7.97, 6.32, 7.58], [10.23, 2.04, 1.23], [8.31, 3.32, 10.39], [6.61, 1.24, 4.78], [11.02, 5.6, 4.2], [4.77, 3.49, 4.69], [2.62, 5.57, 8.27], [5.71, 10.8, 7.12], [4.69, 9.17, 10.82], [0.44, 8.34, 2.96], [7.44, 9.7, 3.66], [0.14, 6.68, 6.97], [5.33, 8.5, 5.2], [2.19, 4.69, 10.98], [8.98, 4.42, 2.58], [2.45, 1.73, 4.9], [3.12, 8.13, 1.79], [5.3, 5.75, 6.6], [3.95, 5.26, 2.17], [6.68, 5.11, 0.91]]}}, "density": {"method": "The volume that VASP's r²SCAN+rVV10 gave after the learned potential's quench.", "known_error": "It was 4% from the measured density (root mean square) in 45 oxide glasses and dense films.", "g_per_cm3": 2.56}, "thermal_conductivity": {"method": "Calculated by the harmonic theory of Allen and Feldman, in r²SCAN+rVV10 without spin, by our plane-wave PAW DFT code. That relaxed the cell's atoms again at its volume, to 0.003 eV/Å, and found its force constants by perturbation theory, at 500 eV and Γ. They were interpolated to 4×4×4 wavevectors, with the long-ranged forces of the Born charges. A mode's diffusivity sums its couplings to the others by the heat flux, and we gave that sum's delta function a Gaussian's standard deviation of 1.4 meV, which is four spacings of the lower half of the modes. The modes have Bose–Einstein statistics, and the structure is frozen at every temperature. Anharmonicity, the long free paths of sound waves, any electrons' heat and a film's interfaces are left out.", "known_error": "It usually reads low, and it failed its check on films. For about 55 bulk oxide glasses at room temperature, it gave a median 0.8 of the measured value, and 0.65 to 1.1 for eight in ten. About a quarter of those were measured as diffusivities, which we multiplied by our own heat capacities. For 19 oxide and nitride films the median was 0.8 too, but that range was 0.5 to 1.6, and it predicted the changes between one laboratory's films no better than assuming none. In–Zn and In–Ga–Zn oxides read 0.45 to 0.75, and no oxide of Hf or Zr could be checked. Other temperatures are nearly unchecked, and the cold values can be much lower still, as Si₃N₄'s was at 100 K.", "at_300_k_w_per_m_k": 0.876, "along_x_y_and_z_at_300_k_w_per_m_k": [0.817, 1.01, 0.799], "by_temperature_w_per_m_k": {"100 K": 0.442, "150 K": 0.611, "200 K": 0.728, "250 K": 0.812, "300 K": 0.876, "400 K": 0.963, "500 K": 1.02, "600 K": 1.05}}, "dielectric_response": {"method": "Perturbation theory in r²SCAN+rVV10 by our DFT code, on a shifted 2×2×2 mesh, with the ions' part from the harmonic modes at Γ. One soft mode can dominate that part in a cell.", "known_error": "These weren't themselves checked against measurements. In 356 oxide cells both constants were a median 2% above those of a method in VASP, whose static constant erred by about 25% against measured oxides. That one was 1.6 to 1.8 times too high for five of nine films with much La or Zr, and only 0.4 to 0.6 of the four highest measured constants, those of Nb₂O₅, SrTa₂O₆, LaLuO₃ and a bismuth borate.", "electronic_dielectric_constant": 2.32, "static_dielectric_constant": 4.55, "mean_born_charges_e": {"Al": 2.68, "Ge": 3.05, "O": -1.63, "Si": 3.25}}, "run_times": ["r²SCAN+rVV10 relaxation, perturbation theory with a field and Allen–Feldman sums in our DFT code (102 atoms): 463 s on 16 vCPUs (AMD EPYC)."]}